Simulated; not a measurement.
{"formula": "Ti4AgGaC2", "space_group": "P6_3/mmc", "property": "electric field gradients and quadrupole couplings", "method": {"name": "r²SCAN", "program": "dft", "known_error": "In our tests on 74 crystals, none a known magnet or with a U, 83 quadrupole couplings lay typically 10% from the measured ones, but small ones can be far off, and in four salts with nearly degenerate d orbitals Fe's Mössbauer splittings were mostly 1.6 to 3 times too large."}, "notes": ["The gradients are for atoms at rest. Vzz is the tensor's principal value of largest size. A coupling is the size of eQVzz/h, for the isotope's tabulated quadrupole moment Q (Stone, IAEA, INDC(NDS)-0833, 2021). A site's number counts its element's sites in the structure's order.", "The gradients are those of the magnetic state, whose order, uneven filling of the orbitals or slight distortion can give a site a gradient or an asymmetry that the structure's symmetry forbids. Where it makes a site's atoms differ, the largest is given. An NQR line leaves out the hyperfine field of that order, which would split it."], "caution": "Some of these results are doubtful; see the notes after them.", "structure": {"cell": {"a": 3.054, "c": 27.463}, "sites": [["Ti", "4e", 0, 0, 0.1699], ["Ti", "4f", "1/3", "2/3", 0.0862], ["Ag", "2a", 0, 0, 0], ["Ga", "2c", "1/3", "2/3", 0.25], ["C", "4f", "1/3", "2/3", 0.6279]], "relaxed_in": "r²SCAN", "starting_structure": "a calculated one, made by putting other elements into a structure from the Materials Project or the Crystallography Open Database and relaxing it with the learned potential PET-OMat"}, "values": {"sites": {"Ti1": {"Vzz_1e21_V_per_m2": 2.01, "asymmetry": 0.0, "isotope": "49Ti", "quadrupole_coupling_size_MHz": 12.0, "highest_NQR_line_MHz": 2.57}, "Ti2": {"Vzz_1e21_V_per_m2": 2.38, "asymmetry": 0.0, "isotope": "49Ti", "quadrupole_coupling_size_MHz": 14.2, "highest_NQR_line_MHz": 3.05}, "Ag": {"Vzz_1e21_V_per_m2": -5.7, "asymmetry": 0.0}, "Ga": {"Vzz_1e21_V_per_m2": -15.7, "asymmetry": 0.0, "Vzz_axis": "along c", "isotope": "69Ga", "quadrupole_coupling_size_MHz": 65.0, "highest_NQR_line_MHz": 32.5}, "C": {"Vzz_1e21_V_per_m2": 0.22, "asymmetry": 0.0}}}, "ground_state": {"method": "r²SCAN", "program": "dft", "energy_above_hull_meV_per_atom": 49, "magnetic_order": "ferromagnetic", "kind_of_order_is_decided_in_this_method": false}, "notes_on_the_results": {"notes": ["By Löwdin's projections, Ga's p orbital along the axis of Vzz holds 1.08 electrons, and the two across it 0.66 each on average. These counts move charge from anions to cations, so they compare only between sites with like neighbours, and to about 0.03 electron. In our tests such counts followed large changes of a gradient, but not always those of about 10%.", "At Ti1, Ti2, Ag and C, a coarser mesh of k-points may change the gradient by up to a quarter, or by 0.04 × 10²¹ V/m² where it is small.", "The remaining notes are on the crystal's structure and ground state.", "The magnetic order is undecided, since a rougher run with opposed spins, which are slight within the atomic spheres, ended near or below parallel spins and wasn't followed up. DFT often gives a metal weak moments that the real one lacks, so this one's may not be real."]}, "run_times": {"this_property": ["r²SCAN single point with electric field gradients, 2 runs (16 atoms, spin-polarised): 26 s (512 k-points) and 43 s (1,323 k-points) on 16 vCPUs (AMD EPYC).", "r²SCAN single point (16 atoms, 512 k-points, spin-polarised): 45 s on 16 vCPUs (AMD EPYC).", "Together these used 30 vCPU-minutes."]}}